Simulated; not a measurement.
{"material": "amorphous Ge₉Se₇₅S₁₆", "family": "infrared chalcogenide glasses", "design": {"base": "Se", "second": "Ge", "second_percent": 9, "third": "S", "third_percent": 16, "fourth": null, "fourth_percent": 0}, "nominal_atomic_percent": {"Ge": 9.0, "S": 16.0, "Se": 75.0}, "method": "One cell of this glass, which learned potentials quenched from the melt and DFT then relaxed. One cell's values scatter about the glass's. The melts were cooled under a load, which was chosen to bring six trial glasses near their measured densities. So fast a quench leaves more disorder than a real glass has, and the composition may really crystallise or unmix. VASP then calculated the cells in r²SCAN+rVV10 at one k-point, without spin. A learned potential proposes how the ions follow a strain or a field, and directions in which it slides are pinned. That can leave one cell's modulus a fifth too high. The moduli are Voigt's averages, an upper bound. Neighbours are counted within 0.4 Å of the sum of their covalent radii but not across four-membered rings, and their means are over the atoms. The mean bond length averages each kind of bond's median. The formation energy is from the elements' crystals and molecules, with no correction. The electrons' responses are plain r²SCAN's. The spectrum is of independent electrons on a finer mesh, with the empty bands raised by HSE06's shift. Tauc's line is fitted where α is 100,000 to 400,000 per cm. The index is at 1550 nm, from that spectrum alone. The index leaves out the defects' absorption, below the Tauc gap or under 0.25 eV in r²SCAN. A nearly gapless cell's index can be a fifth from the others'.", "check_against_measurements": {"summary": "Against measurements on chalcogenide films and glasses, this method's mean error, and its root-mean-square error in a change, were: density 3% low and 4% (32 cases, and 1 with no value); Young's modulus 14% low and 20% (32 cases); index 7% high and 11% (18 cases); dielectric constant κ 4% high and 24% (8 cases, and 2 with no value); Tauc gap 22% low and 29% (27 cases). Over amorphous materials of all sorts, they were 1% high and 2% for 50 bond lengths, and 1% high and 13% for 53 coordination numbers. Between like materials the Tauc gap did no better than predicting no change. There were too few cases to judge dielectric constant κ. No formation energy or thermal conductivity was compared.", "properties": {"density": {"bar": "met", "least_change_taken_as_resolved": "10%"}, "Young's modulus": {"bar": "missed, with an error in a change of 20%, against a bar of 13% and 44% for predicting no change", "least_change_taken_as_resolved": "22%"}, "refractive index": {"bar": "missed, with an error in a change of 11%, against a bar of 3.5% and 22% for predicting no change", "least_change_taken_as_resolved": "13%"}, "mean bond length": {"bar": "missed, with an error in a change of 2.7% among films, against a bar of 2% and 22% for predicting no change", "least_change_taken_as_resolved": "4%"}, "mean coordination number": {"bar": "missed, with an error in a change of 13% (15% among films), against a bar of 10% and 69% for predicting no change", "least_change_taken_as_resolved": "17%"}}, "failed": {"Tauc gap, between like materials": "an error in a change of 29%, against a bar of 9% and 24% for predicting no change"}}, "atoms_in_the_cell": {"Ge": 9, "S": 16, "Se": 75}, "density_g_per_cm3": 3.944, "youngs_modulus_gpa": 12.554, "mean_coordination": 2.18, "mean_bond_length_angstrom": 2.325, "formation_energy_ev_per_atom": 0.02, "bulk_modulus_gpa": 10.235, "shear_modulus_gpa": 4.845, "failures": [], "structure_from_the_learned_potential": {"cubic_cell_side_angstrom": 14.458, "positions_angstrom": {"Ge": [[12.667, 8.285, 10.5], [4.587, 13.111, 2.97], [1.817, 4.274, 6.609], [2.408, 9.912, 12.661], [1.29, 12.353, 0.655], [2.919, 11.769, 8.295], [14.0, 5.524, 9.089], [0.738, 6.631, 12.572], [14.365, 1.213, 13.95]], "S": [[0.011, 1.33, 1.792], [10.06, 12.25, 1.272], [5.874, 9.432, 12.54], [8.173, 1.954, 4.867], [5.353, 3.882, 0.341], [0.133, 3.126, 2.666], [9.251, 8.016, 8.223], [1.709, 5.681, 4.819], [6.635, 2.452, 14.117], [11.095, 0.629, 5.482], [3.178, 13.254, 14.264], [4.45, 10.783, 12.046], [3.643, 9.71, 4.025], [6.427, 9.179, 2.812], [1.391, 0.485, 12.352], [10.38, 3.812, 0.618]], "Se": [[11.828, 14.2, 3.629], [1.858, 3.696, 13.879], [3.476, 5.184, 8.121], [9.196, 4.535, 7.349], [5.136, 1.868, 8.792], [0.089, 9.014, 9.154], [0.787, 11.131, 11.364], [0.224, 7.24, 7.617], [13.773, 13.295, 14.125], [1.244, 12.278, 6.661], [5.091, 12.802, 8.033], [0.717, 5.609, 0.274], [8.507, 2.814, 8.808], [0.132, 8.715, 3.609], [9.15, 7.454, 12.607], [8.576, 3.8, 1.783], [12.352, 6.735, 1.399], [10.636, 8.552, 4.877], [2.767, 7.674, 12.012], [6.065, 1.856, 4.277], [3.642, 5.28, 3.9], [6.826, 7.037, 3.373], [8.72, 7.789, 0.469], [10.513, 12.67, 13.605], [2.89, 1.548, 9.216], [7.838, 6.451, 7.514], [11.84, 6.156, 9.808], [10.792, 1.656, 14.441], [2.637, 2.173, 5.82], [11.085, 7.72, 7.005], [11.625, 10.705, 4.779], [9.013, 3.889, 4.156], [5.4, 6.47, 5.115], [4.656, 11.997, 0.855], [10.079, 13.634, 6.789], [10.168, 2.663, 10.418], [5.796, 0.031, 11.689], [2.195, 12.707, 10.363], [6.249, 0.301, 2.492], [1.207, 12.647, 3.045], [5.173, 3.81, 7.346], [1.753, 9.389, 5.167], [6.352, 10.989, 8.818], [5.394, 9.38, 7.393], [14.117, 3.745, 7.535], [9.679, 14.011, 2.489], [8.115, 10.865, 5.678], [12.449, 14.084, 10.511], [6.484, 2.276, 11.915], [3.255, 9.386, 8.377], [7.875, 13.17, 5.994], [8.279, 5.416, 12.067], [12.432, 3.511, 3.408], [10.789, 8.478, 1.302], [10.598, 11.099, 9.045], [12.515, 12.428, 8.876], [0.488, 1.206, 5.611], [6.133, 8.07, 10.729], [3.03, 1.787, 11.676], [2.693, 0.002, 3.104], [8.121, 10.457, 3.321], [3.438, 2.934, 0.98], [0.353, 14.314, 7.494], [13.142, 10.449, 2.991], [5.946, 5.965, 11.607], [12.455, 2.266, 12.926], [0.804, 4.842, 10.974], [12.03, 1.665, 9.369], [10.968, 9.885, 10.995], [8.501, 11.874, 12.574], [13.415, 8.17, 12.758], [4.604, 11.532, 4.798], [1.52, 9.983, 0.409], [12.505, 5.788, 3.63], [7.786, 13.393, 10.964]]}}, "structure_relaxed_by_dft": {"cubic_cell_side_angstrom": 14.398, "positions_angstrom": {"Ge": [[12.589, 8.239, 10.372], [4.625, 12.986, 2.913], [1.826, 4.239, 6.539], [2.337, 9.769, 12.659], [1.318, 12.233, 0.707], [2.876, 11.635, 8.334], [13.922, 5.453, 8.991], [0.643, 6.586, 12.537], [14.312, 1.191, 13.958]], "S": [[14.3, 1.312, 1.843], [10.262, 12.133, 1.406], [5.784, 9.291, 12.494], [8.217, 2.017, 4.449], [5.194, 4.063, 0.122], [0.097, 3.108, 2.74], [9.239, 7.954, 8.138], [1.797, 5.785, 4.837], [6.581, 2.682, 14.052], [11.003, 0.735, 5.59], [3.234, 13.057, 14.224], [4.371, 10.668, 12.073], [3.668, 9.626, 4.19], [6.384, 9.206, 2.888], [1.48, 0.396, 12.501], [10.654, 3.934, 0.444]], "Se": [[11.853, 14.19, 3.821], [1.72, 3.695, 13.79], [3.412, 5.016, 8.198], [8.885, 4.427, 7.172], [4.909, 1.543, 8.63], [0.073, 8.961, 9.051], [0.66, 10.925, 11.358], [0.154, 7.164, 7.5], [13.743, 13.187, 14.126], [1.28, 12.215, 6.627], [5.058, 12.698, 8.158], [0.472, 5.529, 0.287], [8.307, 2.965, 8.934], [0.075, 8.778, 3.718], [9.101, 7.507, 12.516], [8.81, 4.244, 1.504], [12.154, 6.793, 1.312], [10.594, 8.522, 4.82], [2.777, 7.51, 12.152], [6.102, 1.918, 3.803], [3.65, 5.276, 3.81], [6.834, 7.036, 3.295], [8.601, 8.07, 0.391], [10.581, 12.518, 13.648], [2.811, 1.542, 9.476], [7.759, 6.454, 7.422], [11.771, 6.076, 9.777], [10.772, 1.732, 14.25], [2.666, 2.22, 5.593], [11.078, 7.65, 6.94], [11.41, 10.739, 4.757], [9.011, 4.009, 3.887], [5.462, 6.326, 5.039], [4.63, 11.712, 0.901], [9.911, 13.709, 6.903], [10.244, 2.901, 10.245], [5.832, 14.292, 11.842], [2.006, 12.568, 10.36], [6.281, 0.168, 2.217], [1.263, 12.604, 3.087], [5.174, 3.742, 7.464], [1.738, 9.419, 5.27], [6.359, 10.859, 8.849], [5.405, 9.328, 7.354], [14.059, 3.643, 7.465], [9.785, 13.93, 2.557], [8.137, 10.867, 5.683], [12.322, 14.074, 10.457], [6.499, 2.149, 11.878], [3.281, 9.263, 8.4], [7.79, 13.162, 6.024], [8.319, 5.411, 12.12], [12.341, 3.55, 3.386], [10.71, 8.628, 1.257], [10.591, 11.071, 8.889], [12.534, 12.395, 8.859], [0.552, 1.18, 5.542], [6.117, 8.004, 10.61], [3.14, 1.733, 11.936], [2.766, 0.002, 3.037], [8.117, 10.457, 3.321], [3.357, 3.03, 0.93], [0.52, 14.321, 7.496], [13.059, 10.502, 3.035], [5.989, 5.873, 11.389], [12.484, 2.169, 12.747], [0.794, 4.82, 10.898], [11.896, 1.644, 9.172], [10.865, 9.836, 10.848], [8.504, 11.706, 12.774], [13.317, 8.202, 12.648], [4.614, 11.514, 4.83], [1.455, 9.861, 0.478], [12.386, 5.834, 3.559], [7.783, 13.17, 11.115]]}}, "run_times": ["melt and quench on a learned NEP in LAMMPS, and an anneal on PET-MAD-S 1.6, 6 runs (100 atoms): 706 to 990 s each on 4 vCPUs (AMD EPYC, Intel Xeon).", "r²SCAN+rVV10 relaxation in VASP, 6 runs (100 atoms): 595 to 2,080 s each on 16 vCPUs (AMD EPYC, Intel Xeon).", "r²SCAN response to a field in VASP, 4 runs (100 atoms): 1,638 to 2,418 s each on 16 vCPUs (AMD EPYC, Intel Xeon).", "r²SCAN+rVV10 force constants in VASP, 4 runs (100 atoms): 635 to 904 s each on 16 vCPUs (AMD EPYC, Intel Xeon).", "r²SCAN+rVV10 elastic constants in VASP, 6 runs (100 atoms): 849 to 1,435 s each on 16 vCPUs (AMD EPYC, Intel Xeon).", "HSE06 levels in VASP, 4 runs (100 atoms): 166 to 228 s each on 16 vCPUs (AMD EPYC, Intel Xeon).", "r²SCAN optical spectrum in VASP, 4 runs (100 atoms): 501 to 804 s each on 16 vCPUs (AMD EPYC, Intel Xeon)."]}